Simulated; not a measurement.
{"formula": "Cu2InAlS4", "space_group": "I-42m", "property": "point defect", "of": {"defect": "Tb on In's site"}, "method": {"name": "HSE06 supercell at one k-point, with the atoms held where r²SCAN left them after a search in PBEsol, and corrected for its size, with the 4f electrons of Tb held in the core, as many as Tb³⁺ has", "program": "VASP 6.6.1, with our DFT code for the band gap and the permittivities, and pydefect 0.10.1 for the correction", "known_error": "This sort of defect wasn't checked systematically, but donors' levels deeper than 0.1 eV were 0.3 eV from measured ones on average, and anion vacancies' 0.5 eV; any level at which the 4f shell of Tb gains or loses an electron is missing, and so is any charge that needs one."}, "notes": ["Charges from +2 to −2 were calculated, in a supercell of 48 atoms whose images lie 10.1 Å apart. There, at one mean-value k-point, away from Γ, VASP relaxed 14 defect structures with PBEsol, and then, with r²SCAN, the best at each charge that the defect held. A relaxation stops, often at its first step in the second functional, once it is predicted to gain under 4 meV more in the first or 8 meV in the second, and that gain is counted. One that runs out of steps may have up to 50 meV left. The size correction (after Kumagai and Oba) uses a static permittivity of 8.7 to 9.8 by axis.", "VASP then ran HSE06 on one of the defect's structures and on the perfect cell, with the atoms held. Those are the states that were stable in r²SCAN or might become so, and the hybrid hasn't tested any other charge. The valence-band top is the perfect cell's highest level, moved by r²SCAN's step from its k-point to the true top, and the gap of 1.8 eV is HSE06's by our DFT code.", "The 4f electrons of Tb are held in the core, so any band edge, level or trapping that they would bring is left out.", "An electron that might trap itself beside it wasn't sought. Only the nearest neighbours are listed, so longer bonds may be left out.", "The remaining notes are on the crystal's structure and ground state.", "r²SCAN puts Cu's and Ag's filled d levels too high, so such a compound's gap is typically 0.6 to 1.1 eV too narrow, and can close."], "structure": {"cell": {"a": 5.416, "c": 10.739}, "sites": [["Cu", "4d", 0, 0.5, 0.25], ["In", "2a", 0, 0, 0], ["Al", "2b", 0, 0, 0.5], ["S", "8i", 0.2325, 0.2325, 0.3689]], "relaxed_in": "r²SCAN", "starting_structure": "a calculated one from the Alexandria database"}, "values": {"host_band_gap_eV": 1.76, "stable_charges": [0], "transition_levels": []}, "ground_state": {"method": "r²SCAN", "program": "our DFT code", "energy_above_hull_meV_per_atom": 4, "magnetic_order": "none"}, "notes_on_the_results": {"notes": ["The defect is neutral at every Fermi level, with no level found in the gap. No positive state was found to be stable in the gap. No negative state was found to be stable in the gap.", "Counting from the valence-band top, the study from r²SCAN's energies, in the same gap, has no level in the gap.", "At a charge of 0, it has 4 S at 2.61 Å, where In had 4 S at 2.49 Å."]}, "run_times": {"this_property": ["Our DFT code, r²SCAN single point (8 atoms, 75 k-points): 8 s on 4 vCPUs (AMD EPYC).", "Our DFT code, HSE06 single point with band energies (8 atoms, 5×5×5 k-mesh, bands at 1 k-point): 44 s on 16 vCPUs (AMD EPYC).", "Our DFT code, r²SCAN single point with band energies (8 atoms, 147 k-points, bands at 4 k-points): 9 s on 4 vCPUs (AMD EPYC).", "Our DFT code, r²SCAN DFPT Γ-point phonons, permittivity and Born charges with their ground state (8 atoms, 147 k-points, 9×9×9 k-mesh for the density and further k-points of its own for the field's response): 49 s on 16 vCPUs (AMD EPYC).", "pydefect, finite-size charge corrections, 13 runs: 1 to 3 s each on 4 vCPUs (AMD EPYC), summing to 26 s.", "Its runs, timed or not, include those on the perfect crystal, and the semilocal search for the defect's structures."]}}